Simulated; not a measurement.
{"formula": "Sc3Ag2In4", "space_group": "C2/m", "property": "plasma frequency and Fermi velocity", "method": {"name": "r²SCAN", "program": "The DFT code and BoltzTraP2 26.3.1", "known_error": "In our tests on 28 metals, its plasma frequencies missed the measured ones by 13% in the median and were mostly too high, most of all in the magnets Fe and FeSn, at 1.7 and 2.6 times the measured."}, "notes": ["BoltzTraP2 interpolated the bands from 2282 irreducible k-points. The sums over the Fermi surface are at 300 K, without spin–orbit coupling. The plasma frequency is Drude's, unscreened. All electrons are taken to have one mean free path λ, which isn't calculated. Correlations that make electrons heavier are left out.", "These are the figures of the magnetic order that is given, and can change much with that order."], "caution": "The crystal's structure or ground state is in some doubt; see the notes after the results.", "structure": {"cell": {"a": 10.519, "b": 4.781, "c": 8.879, "beta": 120.16}, "sites": [["Sc", "2a", 0, 0, 0], ["Sc", "4i", 0.3351, 0, 0.3364], ["Ag", "4i", 0.3898, 0, 0.7189], ["In", "4i", 0.0568, 0, 0.3845], ["In", "4i", 0.2775, 0, 0.9348]], "relaxed_in": "r²SCAN", "starting_structure": "a calculated one from the Alexandria database"}, "values": {"plasma_frequency_eV": 3.49, "rms_fermi_velocity_1e5_m_per_s": 4.45, "resistivity_times_mean_free_path_1e-16_ohm_m2": 19.3, "lowest_plasma_frequency_eV": 3.23, "highest_plasma_frequency_eV": 3.87, "resistivity_times_mean_free_path_along_best_axis_1e-16_ohm_m2": 17.2, "resistivity_times_mean_free_path_along_worst_axis_1e-16_ohm_m2": 21.0, "spin_polarisation_of_current_percent": -6}, "ground_state": {"method": "r²SCAN", "program": "dft", "energy_above_hull_meV_per_atom": 30, "magnetic_order": "ferromagnetic", "kind_of_order_is_decided_in_this_method": false}, "notes_on_the_results": {"notes": ["The plasma frequency is 3.87 eV at 3° from [101], 3.35 at 8° from [10−1] and 3.23 along b, with a root mean square of 3.49.", "The resistivity times λ is 17.2 × 10⁻¹⁶ Ω m² at 2° from [101], 20.1 at 9° from [10−1] and 21.0 along b, with a harmonic mean of 19.3.", "The mean plasma frequency is 2.40 eV for the majority spin and 2.54 eV for the minority spin, which add in squares. In these sums the two spins have 0.29 and 0.21 states per eV and atom, with root-mean-square velocities of 4.00 and 5.02 × 10⁵ m/s. With one relaxation time, the current's spin polarisation is 6%, in favour of the minority spin.", "The remaining notes are on the crystal's structure and ground state.", "The magnetic order is undecided, since the lowest states are too close to rank with confidence. DFT often gives a metal weak moments that the real one lacks, so this one's may not be real."]}, "run_times": {"this_property": ["r²SCAN single point with band energies, 9 runs (9 atoms, 480 k-points, spin-polarised): from 33 s (bands at 113 k-points) to 57 s (bands at 761 k-points) on 16 vCPUs (AMD EPYC), summing to 6.8 min.", "BoltzTraP2, band interpolation and Boltzmann transport, 4 runs (9 atoms, 12 bands): from 8 s (113 irreducible k-points) to 40 s (2,282 irreducible k-points) on 4 vCPUs (AMD EPYC), summing to 73 s.", "Together these used 1.9 vCPU-hours."]}}